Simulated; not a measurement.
{"formula": "LuMnO3", "space_group": "P6_3cm", "property": "relaxed structure and ground state", "method": {"name": "r²SCAN0", "program": "dft", "in_general": "The crystal is relaxed with density functional theory in a plane-wave PAW code, using r²SCAN0, a hybrid of r²SCAN with a quarter of exact exchange, with spin. DFT starts from a learned potential's guess (PET-MAD or PET-OMat) where that lies near the starting structure, and from the starting structure too where the guess goes far. A few collinear magnetic orders are tried wherever a moment survives, and the relaxation keeps the starting symmetry unless such an order lowers it. All this is at 0 K, for perfectly ordered crystals, without zero-point energy, spin–orbit coupling, a Hubbard U or long-range dispersion forces. Here r²SCAN relaxes each crystal first and searches its magnetic orders. r²SCAN0 then relaxes it again on a coarser k-mesh, and its energy is corrected to the usual mesh by the change that r²SCAN shows between the two. In HSE06, where we tested it, that leaves an error of about 2 meV per atom in an insulator, and up to 20 in a metal. Where both functionals give a crystal no moments and a gap of over 0.15 eV, and r²SCAN shows that the coarser mesh displaces its structure, that is corrected in the same way."}, "structure": {"cell": {"a": 6.01, "c": 11.32}, "sites": [["Lu", "2a", 0, 0, 0], ["Lu", "4b", "1/3", "2/3", 0.0452], ["Mn", "6c", 0.3336, 0, 0.2757], ["O", "2a", 0, 0, 0.301], ["O", "4b", "1/3", "2/3", 0.2547], ["O", "6c", 0.3048, 0, 0.112], ["O", "6c", 0.3616, 0, 0.4391]], "relaxed_in": "r²SCAN0", "starting_structure": "a measured one from the Crystallography Open Database", "before_relaxation": {"space_group": "P6_3cm", "cell": {"a": 6.038, "c": 11.361}, "sites": [["Lu", "2a", 0, 0, 0], ["Lu", "4b", "1/3", "2/3", 0.0436], ["Mn", "6c", 0.3355, 0, 0.2747], ["O", "2a", 0, 0, 0.3024], ["O", "4b", "1/3", "2/3", 0.2549], ["O", "6c", 0.307, 0, 0.1097], ["O", "6c", 0.3614, 0, 0.4377]]}}, "values": {"volume_Å3_per_atom": 11.8, "density_g_per_cm3": 7.82, "formation_energy_eV_per_atom": -3.046, "band_gap_eV": 3.81, "least_direct_gap_eV": 3.81, "magnetic_order": "ferrimagnetic", "net_spin_moment_μB_per_formula_unit": 1.33, "largest_atomic_spin_moment_μB": 3.28}, "measured": ["Measured at 293 K: a = 6.038 Å and c = 11.361 Å (Acta Crystallographica E, 2001; COD 2200582). The relaxed volume is 1.3% smaller. In the measured cell, the relaxed fractional coordinates put every atom within 0.03 Å of its measured place."], "notes_on_the_results": {"notes": ["Relaxed LuMnO₃: space group P6_3cm, 30 atoms in the primitive cell, 11.80 Å³ per atom, 7.82 g/cm³", "Neighbours: Lu1 and Lu2 have 7 O at 2.23 to 2.37 Å. Mn has 5 O (2 at 1.86, 2 at 2.02 and 1 at 2.03 Å) [MnO₅ trigonal bipyramid]. O1 and O2 have 3 Mn at 2.02 to 2.03 Å and 1 Lu at 2.25 to 2.37 Å. O3 and O4 have 1 Mn at 1.86 Å and 3 Lu at 2.23 to 2.28 Å. The shortest Lu–Mn distance is 3.24 Å, Mn–Mn 3.47 Å and Lu–Lu 3.47 Å.", "Formation energy: −3.046 eV per atom, from hcp Lu (space group P6_3/mmc, ferromagnetic in the lowest state that our search found in r²SCAN0, unlike the real metal), antiferromagnetic δ-Mn (space group Im-3m, not its usual form) and O₂ molecules.", "Magnetism: undecided, since the lowest states are too close to rank with confidence. One has opposed spins and no net moment, and the results here are for another, which is ferrimagnetic, with a net moment of 1.33 μB per formula unit (μ₀M = 0.263 T). That doubt is from r²SCAN's search. Spins are opposed in 2/3 of the Mn–Mn pairs at 3.47 Å. The moments within atomic spheres, whose radii are about 0.4 of each atom's shortest bond and so grow with it, are Mn 3.28 and −3.25 μB. r²SCAN searched the magnetic orders from 13 collinear starts, and its best with opposed spins was then relaxed in r²SCAN0, as were parallel spins. In r²SCAN0 it lies 47 meV per Mn below them. In r²SCAN itself, the best order with opposed spins lies 58 meV per Mn below parallel spins. The parallel state has little or no gap there.", "r²SCAN had relaxed the crystal to 11.86 Å³ per atom.", "Band gap (r²SCAN0): 3.81 eV, direct, at Γ. Both edges belong to the majority spin. On this structure r²SCAN's gap is 1.03 eV, and direct."], "on_the_method": {"caveats": ["Its ground state is ferrimagnetic by opposed spins, unequal in size or number, on sites that are all alike in the starting structure."]}}, "run_times": {"this_calculation": ["r²SCAN single point, 3 runs (30 atoms, spin-polarised): from 21 s (18 k-points) to 27 s (32 k-points) on 4 vCPUs (AMD EPYC), summing to 74 s.", "r²SCAN single point, 23 runs (spin-polarised): from 14 s (30 atoms, 75 k-points, light settings) to 3.8 min (60 atoms, 72 k-points) on 16 vCPUs, summing to 23 min.", "r²SCAN relaxation, 4 runs (spin-polarised): from 30 s (30 atoms, 32 k-points, 5 steps) to 76 s (30 atoms, 75 k-points, 5 steps) on 16 vCPUs, summing to 3.8 min.", "r²SCAN0 single point, 2 runs (30 atoms, 18 k-points, spin-polarised): 90 to 99 s each on 32 vCPUs.", "r²SCAN0 single point (30 atoms, 24 k-points, spin-polarised): 2.5 min on 16 vCPUs (Intel Xeon).", "PBEsol+U single point, 4 runs (30 atoms, spin-polarised): from 20 s (12 k-points) to 34 s (18 k-points) on 4 vCPUs (AMD EPYC), summing to 1.7 min.", "PBEsol+U search for the lowest filling of the orbitals, 2 runs (30 atoms, spin-polarised, light settings): 40 s (12 k-points) and 74 s (18 k-points) on 4 vCPUs (AMD EPYC).", "r²SCAN0 single point, 2 runs (30 atoms, 18 k-points, spin-polarised): 2.2 to 6.4 min each on 32 vCPUs.", "r²SCAN0 relaxation, 2 runs (30 atoms, 18 k-points, spin-polarised, 5 steps): 3.1 to 4.7 min each on 32 vCPUs.", "r²SCAN single point with band energies, 2 runs (30 atoms, 108 k-points, spin-polarised): 45 s (bands at 4 k-points) and 81 s (bands at 57 k-points) on 16 vCPUs (AMD EPYC).", "Together these used 19 vCPU-hours."]}}